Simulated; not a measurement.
{"defect": "P in place of Si", "passivant": "H", "place": "3.5 Å into the Si₀.₇₅Ge₀.₂₅ from interface 1, strained Si₀.₇₅Ge₀.₂₅(001) under SiO₂", "stack": "SiO₂ on strained Si₀.₇₅Ge₀.₂₅(001)", "series": ["H beside an impurity on one Si site of Si₀.₇₅Ge₀.₂₅ (at Si88) in a stack of SiO₂ on strained Si₀.₇₅Ge₀.₂₅(001), by the impurity", "H beside P on the Si site of Si₀.₇₅Ge₀.₂₅ in a stack of SiO₂ on strained Si₀.₇₅Ge₀.₂₅(001), by its depth at interface 1, strained Si₀.₇₅Ge₀.₂₅(001) under SiO₂"], "model": "The clean cell has 208 atoms and is 10.9 × 10.9 Å in the plane. It repeats 18 Å of Si₀.₇₅Ge₀.₂₅ and 12 Å of amorphous SiO₂, with no vacuum. In the plane the Si₀.₇₅Ge₀.₂₅ has r²SCAN's lattice constant of Si (a = 5.444 Å). The alloy is ordered, but its atoms that bond to the film's anions are all Si, and so are those that bear H. Its band edges are those of a 16-atom cell of another order, which in r²SCAN lay within 0.06 eV (about 10% of the gap) of the mean of six random 64-atom ones. The film is one small, fully bonded network of about 2.2 g/cm³, which stands in for the glass. The channel's atoms with one, two and three bonds to O number 2, 5 and 2 at interface 1, and 2, 5 and 0 at interface 2. The cell has the bonds of a model of SiO₂ on Si(001). That is one of 48 networks that were annealed by switching bonds under a model of springs, with six H atoms on chosen sorts of site. The learned potential PET-MAD relaxed the lowest, and r²SCAN chose among eight for a low energy, a clean gap, a small field in the channel and a usual density. The cell was aged until 47 anneals and pushes with PET-MAD proposed nothing that r²SCAN put 0.01 eV lower. r²SCAN then relaxed its atoms and its period. A real interface has many local structures, and this is only one. The disorder of so small a cell leaves a built-in field of about 0.5 V/nm in the film, in HSE06, which shifts its levels with depth. The alloy's order has two planes of pure Si and two of half Ge in turn, which a trend with depth will follow. The three planes beside interface 2 have no Ge.", "method": "Plane-wave PAW DFT in our DFT code, with waves that fade out about a cutoff of 510 eV and end at 561, the one k-point (¼, ¼, ¼) and 0.01 eV of Gaussian smearing. The meta-GGA r²SCAN and the screened hybrid HSE06 each relaxed all the atoms, at a fixed lattice. The learned potential PET-MAD, which knows no charge, relaxed 46 starts of the bare defect and 82 with the passivant, and proposed their forms. Rough neutral single points, and then the relaxed states' orbitals, suggested which charges could be stable with the Fermi level between about -0.2 and 1.2 eV on HSE06's scale below. No charge past ±4 was tried, nor past ±2 in a cell that differs from the clean one only by an O atom or an added H. r²SCAN relaxed the likeliest forms, and any that were built by rule, with the charge +1, 0 or −1 when bare and +3, +2, +1 or 0 with the passivant. In each charge that the bare defect or the passivated one held, it also relaxed any new form among the lowest two that another learned potential found from those forms and 32 or more distortions. For the bare and the passivated defect that search had two rounds, whose starts and forms are counted together, repeats included. The second had more and other distortions, and handed up to twice as many forms to r²SCAN. HSE06 relaxed the lowest of them, and further starts. Each charge's lowest state was then solved again with a free spin and a search for lower electronic states. A charge counts only if it stays at the defect, and its periodic images are removed by this study's own solution of Komsa and Pasquarello's model for layered dielectrics. The single points are only of the charges that HSE06 holds. So small a cell can't show a shallow level. A layer's band edges are calculated apart, in the same functional on a k-mesh, and lined up by the potential at its inner atoms. They are the bulk material's, and lack a thin layer's confinement, though a monolayer's are those of the lone sheet. A crystal's have r²SCAN's shift from spin–orbit coupling, which nothing else has, and a glass's lie in the tails of its bands. No energy has vibrations or temperature.", "known_errors": "Against 10 measured activation energies of H₂'s reaction with dangling bonds and of the H's loss, with zero-point terms, HSE06 was 0.35 eV off on average (16% of their size). That missed our marks, but beat predicting no change between like cases. The others' mean misses were: HISS 0.36 eV (17%), r²SCAN 0.39 eV (18%). At the Si and Ge of a channel, its barriers counted from H₂ in the gas were on average 0.33 eV too low (21%), and its energies to free an H atom 0.48 eV too high (18%). Some of the measured barriers count from H₂ dissolved in the oxide, which could move that first error by 0.1 eV (6%) either way. Those are all in Si, SiGe, SiC or SiO₂, and no other material's, passivant's or step's energy was checked. r²SCAN's anharmonic X–H stretches were on average 2.6% from 12 measured ones, some of them on free surfaces. That failed our check, as it did no better between like cases than predicting no change. Against 10 measured levels of dangling bonds at Si and SiC under SiO₂, HSE06 was 0.58 eV off on average (28% of the gap). That failed our check, as it did no better between like cases than predicting no change. On Si its +1/0 levels were on average 0.31 eV too low (28%), and its 0/−1 levels 0.13 eV too high (12%). On SiC those of a C adatom over a second-layer C, which may not be the measured centre, were 2.01 eV too high (62%). Against 46 measured levels of main-group defects in bulk crystals, placed in the middle of such stacks' channels, HSE06 gave a value for 43, and was 0.13 eV off on average (7% of the gap). That missed our marks, but beat predicting no change between like cases. Against 24 measured levels of transition metals placed likewise, HSE06 was 0.18 eV off on average (13% of the gap). That passed our check. Against 9 measured levels in insulators, which are less surely assigned, HSE06 gave a value for 7, and was 0.54 eV off on average (8% of the insulator's calculated gap), mostly too low. That missed our marks, but beat predicting no change between like cases. Against 36 measured valence offsets at insulators, HSE06 was 0.73 eV off on average (36% of their size), mostly too low. That missed our marks, but beat predicting no change between like cases. HSE06's isotropic hyperfine couplings were a median of 22% from 9 measured ones. That missed our marks, but beat predicting no change between like cases. A 4×4 k-mesh moved r²SCAN's formation energies of seven defects by up to 0.03 eV (about 1%) in a stack on Si that is 12 Å wide, and a Si vacancy's by 0.18 eV (about 5%) in one of 11 Å. The search for forms had one round unless the method says two, and it can miss a lower one, above all in a glass. After one round, a harder search put some charge over 0.1 eV lower in r²SCAN in 18 of 70 random defects, by 0.55 eV on average (19% of those formation energies) and up to 1.3. After two, a third round did so in 8 of 50 others, by 0.47 eV on average (23% of those formation energies) and up to 1.0. A state with fewer than two unpaired electrons had our DFT code's light search for lower electronic states, and its standard one lowered none of 180 such states. In 139 defects, VASP's r²SCAN levels on the same structures differed by 0.02 eV on average (0.8% of the first layer's HSE06 gap). In 73 cases drawn at random, a wider search from another seed found a passivated form over 0.1 eV lower in r²SCAN for 21, by up to 3.44 eV (74% of its binding energy). In 69 cases, VASP's r²SCAN binding energy on the same structures differed by 0.03 eV on average (0.5%).", "notes": ["In HSE06's charge +2 and 0 the passivant isn't bonded to P209, as it is in the rest. A level between the two sorts moves the passivant, which may have a barrier.", "The lone interstitial: In HSE06's charge +1 it brings the new bonds Si55–H209 and Ge61–H209. In HSE06's charge −1 it brings the new bond Si64–H209.", "Bare: None of the other charges that were tried gave HSE06 a deep level in that range. This cell can't show a shallow level.", "With the passivant: In charge 0 the atoms ended in different forms in HSE06 and r²SCAN, so part of their difference is one of structure.", "With the passivant: At a level outside the gap of Si₀.₇₅Ge₀.₂₅, one of the two charges would in time give its carrier to those bands. It stays at the defect here, since this thin cell's gap is wider or its own atoms hold it."], "conventions": "Edges, levels and orbitals count from each functional's own valence edge of Si₀.₇₅Ge₀.₂₅, where that layer comes nearest to the bare defect, though a lone interstitial inside that layer counts from the edge at its own place. A built-in field makes that edge vary with depth, which moves any energy that changes the charge. A binding energy is what it takes to remove the passivant, and a reaction energy is negative where passivation gives energy off. An energy at an edge or at mid-gap has the Fermi level there in Si₀.₇₅Ge₀.₂₅, and each defect in its lowest held charge. Atoms keep their numbers in the clean stack, added ones follow those, and z runs across the layers. Each near atom is at its periodic image nearest the defect, so a bond may cross the cell's edge. An IAO charge is an atom's charge in our DFT code's intrinsic atomic orbitals.", "band_edges_eV": {"HSE06": {"Si₀.₇₅Ge₀.₂₅": {"valence": 0.0, "conduction": 0.91}, "amorphous SiO₂": {"valence": -3.73, "conduction": 3.74}}, "HISS": {"Si₀.₇₅Ge₀.₂₅": {"valence": 0.0, "conduction": 1.17}, "amorphous SiO₂": {"valence": -4.26, "conduction": 4.29}}, "TASK": {"Si₀.₇₅Ge₀.₂₅": {"valence": 0.0, "conduction": 0.84}, "amorphous SiO₂": {"valence": -3.55, "conduction": 4.94}}, "r²SCAN": {"Si₀.₇₅Ge₀.₂₅": {"valence": 0.0, "conduction": 0.57}, "amorphous SiO₂": {"valence": -3.13, "conduction": 3.23}}, "G₀W₀ from HSE06, in the bulk crystal, on HSE06's scale, with no like correction to the defect's levels": {"known_error": "G₀W₀'s edges aren't shown to be better than the hybrids'. It has no vertex terms or vibrations, its gap of Si is 1.41 eV, or 26% over the 1.12 measured at room temperature, and a start from r²SCAN made seven crystals' gaps 6 to 15% narrower.", "Si₀.₇₅Ge₀.₂₅": {"valence": -0.55, "conduction": 0.63}}}, "binding_energy_eV": {"against a free H atom": {"with both in charge +1": {"HSE06": 0.83, "HISS": 0.82, "r²SCAN": 0.99}, "at the valence edge": {"HSE06": 1.07, "HISS": 1.14, "r²SCAN": 1.21}, "at mid-gap": {"HSE06": 1.34, "HISS": 1.34, "r²SCAN": 1.49}, "at the conduction edge": {"HSE06": 1.8, "HISS": 1.93, "r²SCAN": 1.78}}, "against interstitial H, as found at one place 8.3 Å into the Si₀.₇₅Ge₀.₂₅": {"at the valence edge, where HSE06 gives that the charge +1": {"HSE06": -0.09, "r²SCAN": 0.16}, "at mid-gap, where HSE06 gives that the charge −1": {"HSE06": 0.64, "r²SCAN": 0.65}, "at the conduction edge, where HSE06 gives that the charge −1": {"HSE06": 0.64, "r²SCAN": 0.65}}}, "reaction_energy_at_mid-gap_eV": {"exchanging atoms with H₂ molecules": {"HSE06": 0.92, "HISS": 0.92, "r²SCAN": 0.84}}, "effect on the gap of Si₀.₇₅Ge₀.₂₅": {"bare, it has the charge +1 across the gap, as a fixed charge or an ionised donor; with the passivant, it has a deep level in the gap": ["HSE06", "HISS"], "bare, it has the charge +1 across the gap, as a fixed charge or an ionised donor; with the passivant, it is neutral across the gap": ["TASK", "r²SCAN"]}, "lowest_held_charges_as_the_Fermi_level_rises_through_that_gap": {"bare": {"HSE06": ["+1"], "HISS": ["+1"], "TASK": ["+1"], "r²SCAN": ["+1"]}, "passivated": {"HSE06": ["+2", "0"], "HISS": ["+2", "0"], "TASK": ["0"], "r²SCAN": ["0"]}}, "charge_transition_levels_eV": {"bare": "No deep level was found.", "passivated": {"+2/+1, which are never the lowest together in HSE06": {"HSE06": 0.24, "HISS": 0.32, "TASK": 0.06, "r²SCAN": 0.0}, "+2/0": {"HSE06": 0.09, "HISS": 0.2, "TASK": -0.1, "r²SCAN": -0.11}, "+1/0, which are never the lowest together in HSE06": {"HSE06": -0.06, "HISS": 0.07, "TASK": -0.27, "r²SCAN": -0.21}}}, "agreement_of_the_functionals": {"spread_of_the_binding_energy_at_mid-gap": "0.15 eV, or 11% of HSE06's binding energy", "all_give_the_reaction_with_the_elements_one_sign": true}, "bare_at_mid-gap_in_HSE06": [{"charge": "+1", "net_spin_moment_mu_B": 0, "atoms": [{"atom": "P209", "bonds_angstrom": {"Si80": 2.339, "Si75": 2.342, "Si96": 2.353, "Ge91": 2.406}, "bond_angles_degrees": [105.4, 108.6, 109.0, 109.7, 110.4, 113.4], "iao_charge": 0.01}], "new_bonds_angstrom": {"Si75–P209": 2.34, "Si80–P209": 2.34, "Ge91–P209": 2.41, "Si96–P209": 2.35}, "largest_move_of_a_host_atom_angstrom": {"within 5 Å": 0.06, "beyond": 0.05}, "included_correction_for_periodic_images_eV": 0.03}], "passivated_in_HSE06": [{"charge": "+2", "net_spin_moment_mu_B": 0, "atoms": [{"atom": "P209", "bonds_angstrom": {"Si80": 2.326, "Si96": 2.334, "Si75": 2.35, "Ge91": 2.408}, "bond_angles_degrees": [105.6, 106.9, 109.1, 110.2, 111.4, 113.4], "iao_charge": 0.0}, {"atom": "H210", "bonds_angstrom": {"Si96": 1.556, "Si104": 1.693}, "bond_angles_degrees": [138.7], "iao_charge": -0.16}, {"atom": "Si96", "bonds_angstrom": {"H210": 1.556, "P209": 2.334, "Si87": 2.362, "Ge103": 2.382}, "bond_angles_degrees": [91.3, 98.3, 111.5, 113.4, 114.4, 122.4], "iao_charge": 0.28, "iao_charge_in_the_clean_stack": -0.08}, {"atom": "Si104", "bonds_angstrom": {"O196": 1.595, "O144": 1.601, "H210": 1.693, "Si89": 2.342}, "bond_angles_degrees": [76.5, 98.4, 106.3, 112.1, 115.6, 131.5], "iao_charge": 1.27, "iao_charge_in_the_clean_stack": 1.03}], "new_bonds_angstrom": {"Si75–P209": 2.35, "Si80–P209": 2.33, "Ge91–P209": 2.41, "Si96–P209": 2.33, "Si96–H210": 1.56, "Si104–H210": 1.69}, "broken_bonds_angstrom": {"Si96–Si104": 3.04}, "largest_move_of_a_host_atom_angstrom": {"within 5 Å": 0.49, "beyond": 0.2}, "included_correction_for_periodic_images_eV": 0.13}, {"charge": "+1", "net_spin_moment_mu_B": 1, "atoms": [{"atom": "P209", "bonds_angstrom": {"H210": 1.75, "Si80": 2.276, "Si75": 2.277, "Ge91": 2.334}, "bond_angles_degrees": [98.2, 103.0, 105.0, 113.6, 116.8, 116.9], "iao_charge": 0.04}, {"atom": "H210", "bonds_angstrom": {"Si96": 1.59, "P209": 1.75}, "bond_angles_degrees": [168.6], "iao_charge": -0.08}], "new_bonds_angstrom": {"Si75–P209": 2.28, "Si80–P209": 2.28, "Ge91–P209": 2.33, "Si96–H210": 1.59, "P209–H210": 1.75}, "largest_move_of_a_host_atom_angstrom": {"within 5 Å": 0.45, "beyond": 0.21}, "hirshfeld_spins": {"P209": 0.35, "Si96": 0.2}, "hyperfine_couplings_MHz": [{"atom": "P209", "isotope": "P-31", "isotropic": 503.5, "principal_values": [340.4, 341.5, 828.4]}, {"atom": "Si96", "isotope": "Si-29", "isotropic": -114.0, "principal_values": [-184.5, -78.9, -78.6]}, {"atom": "H210", "isotope": "H-1", "isotropic": -16.0, "principal_values": [-37.9, -37.3, 27.1]}, {"atom": "Si75", "isotope": "Si-29", "isotropic": 10.0, "principal_values": [5.9, 10.5, 13.5]}], "localised_orbitals": [{"eV": 0.23, "spin": "down", "filling": 0.0, "share_on_the_near_atoms": 0.77, "largest_shares": {"P209": 0.26, "Si96": 0.13, "H210": 0.13}}], "included_correction_for_periodic_images_eV": 0.03}, {"charge": "0", "net_spin_moment_mu_B": 0, "atoms": [{"atom": "P209", "bonds_angstrom": {"Si80": 2.23, "Si75": 2.237, "Ge91": 2.344}, "bond_angles_degrees": [110.2, 111.0, 113.0], "iao_charge": -0.25}, {"atom": "H210", "bonds_angstrom": {"Si96": 1.475}, "iao_charge": -0.09}], "new_bonds_angstrom": {"Si75–P209": 2.24, "Si80–P209": 2.23, "Ge91–P209": 2.34, "Si96–H210": 1.48}, "largest_move_of_a_host_atom_angstrom": {"within 5 Å": 0.6, "beyond": 0.39}, "included_correction_for_periodic_images_eV": 0.0, "near_atoms_angstrom": {"H210": [-0.34, 0.41, 1.01], "P209": [0.34, -0.41, -1.01], "Si96": [-1.46, 1.38, 1.11], "Ge91": [1.7, -1.68, 0.42], "Si75": [1.6, 0.93, -2.28], "Si80": [-1.01, -1.72, -2.21], "Si87": [-2.51, 2.4, -0.71], "Si104": [-0.14, 2.89, 2.12], "Si99": [3.18, -0.44, 1.84], "Si83": [2.81, 2.34, -0.85], "Ge103": [-2.79, 0.13, 2.54], "Si85": [-2.42, -2.88, -0.71], "O190": [2.38, 0.18, 3.11], "Si89": [1.37, 3.66, 0.46], "O196": [0.53, 2.08, 3.38], "O191": [0.02, -0.51, 4.02], "Si131": [1.12, 0.69, 3.98], "Ge71": [-2.4, -0.27, -3.5], "Si70": [0.27, -3.13, -3.55]}}], "hydrogen's_vibrations_in_r²SCAN": {"charge": "0", "stretches_with_only_that_bond's_atoms_moving_per_cm": [{"bond": "Si96–H210", "length_angstrom": 1.556, "with_H": {"harmonic": 1730, "anharmonic_fundamental": 1632}, "with_D": {"harmonic": 1245, "anharmonic_fundamental": 1193}}], "harmonic_modes_of_its_H_with_all_other_atoms_held_per_cm": [582, 1040, 1706], "their_zero_point_energy_eV": {"H": 0.206, "D": 0.146}}, "higher_forms_with_the_passivant": {"charge +2": {"r²SCAN": [{"eV_higher": 0.32, "net_spin_moment_mu_B": 0, "new_bonds_angstrom": {"Si75–P209": 2.36, "Si80–P209": 2.35, "Si87–H210": 1.66, "Ge91–P209": 2.4, "Si96–P209": 2.32, "Si96–H210": 1.58}, "broken_bonds_angstrom": {"Si87–Si96": 3.07}}, {"eV_higher": 0.36, "net_spin_moment_mu_B": 0, "new_bonds_angstrom": {"Si75–P209": 2.34, "Si80–P209": 2.35, "Ge91–P209": 2.42, "Si96–P209": 2.31, "Si96–H210": 1.61, "Ge103–H210": 1.68}, "broken_bonds_angstrom": {"Si96–Ge103": 3.1}}, {"eV_higher": 0.69, "net_spin_moment_mu_B": 0, "new_bonds_angstrom": {"Si75–P209": 2.33, "Si80–H210": 1.78, "Ge91–P209": 2.39, "Si96–P209": 2.31, "P209–H210": 1.52}}]}, "charge +1": {"HSE06": [{"eV_higher": 0.08, "net_spin_moment_mu_B": 1, "new_bonds_angstrom": {"Si75–P209": 2.3, "Si80–P209": 2.3, "Ge91–H210": 1.74, "Si96–P209": 2.3, "P209–H210": 1.58}}, {"eV_higher": 0.19, "net_spin_moment_mu_B": 1, "new_bonds_angstrom": {"Si75–P209": 2.38, "Si80–P209": 2.32, "Ge91–P209": 2.41, "Ge95–Si96": 2.43, "Si96–P209": 2.41, "Si104–H210": 1.49}, "broken_bonds_angstrom": {"Ge95–Ge103": 3.31, "Si96–Si104": 3.42}}], "r²SCAN": [{"eV_higher": 0.04, "net_spin_moment_mu_B": 1, "new_bonds_angstrom": {"Si75–P209": 2.3, "Si80–P209": 2.3, "Ge91–H210": 1.72, "Si96–P209": 2.3, "P209–H210": 1.6}}, {"eV_higher": 0.11, "net_spin_moment_mu_B": 1, "new_bonds_angstrom": {"Si75–P209": 2.33, "Si80–P209": 2.28, "Ge91–P209": 2.4, "Si96–P209": 2.43, "Si96–H210": 1.56}}, {"eV_higher": 0.16, "net_spin_moment_mu_B": 1, "new_bonds_angstrom": {"Si75–P209": 2.31, "Si80–P209": 2.34, "Ge91–P209": 2.39, "Si96–P209": 2.38, "Si96–H210": 1.54}}, {"eV_higher": 0.21, "net_spin_moment_mu_B": 1, "new_bonds_angstrom": {"Si75–P209": 2.38, "Si80–P209": 2.33, "Ge91–P209": 2.42, "Ge95–Si96": 2.45, "Si96–P209": 2.42, "Si104–H210": 1.5}, "broken_bonds_angstrom": {"Ge95–Ge103": 3.24, "Si96–Si104": 3.39}}, {"eV_higher": 0.25, "net_spin_moment_mu_B": 1, "new_bonds_angstrom": {"Si75–P209": 2.31, "Si80–H210": 1.61, "Ge91–P209": 2.36, "Si96–P209": 2.28, "P209–H210": 1.7}}]}, "charge 0": {"r²SCAN": [{"eV_higher": 0.09, "net_spin_moment_mu_B": 0, "new_bonds_angstrom": {"Si75–P209": 2.24, "Si80–P209": 2.25, "Ge91–H210": 1.52, "Si96–P209": 2.28}}, {"eV_higher": 0.15, "net_spin_moment_mu_B": 0, "new_bonds_angstrom": {"Si80–P209": 2.32, "Ge91–P209": 2.38, "Si96–P209": 2.32, "P209–H210": 1.48}}, {"eV_higher": 0.25, "net_spin_moment_mu_B": 0, "new_bonds_angstrom": {"Si75–P209": 2.34, "Ge91–P209": 2.38, "Si96–P209": 2.32, "P209–H210": 1.51}}]}}, "charges_tried_and_not_held_with_the_passivant": {"r²SCAN": {"+3": "a hole lay in the stack's own filled states, wholly or in part"}}, "run_times": ["r²SCAN relaxation in our DFT code, 25 runs (208 to 209 atoms): 37 to 507 s each on 16 vCPUs (AMD EPYC, AMD EPYC 9755, AMD EPYC 9R45, Intel Xeon, Intel Xeon 6975P-C, Intel Xeon Platinum 8488C).", "search of the defect's forms with the learned potential PET-MAD, 6 runs (208 to 209 atoms): 190 to 365 s each on 16 vCPUs (AMD EPYC, Intel Xeon).", "r²SCAN single point with a search for lower states in our DFT code, 4 runs (208 to 209 atoms): 89 to 239 s each on 16 vCPUs (AMD EPYC, AMD EPYC 9R45, Intel Xeon 6975P-C).", "r²SCAN rough single points on the proposed forms in our DFT code, 15 runs (208 to 209 atoms): 41 to 177 s each on 16 vCPUs (AMD EPYC, AMD EPYC 9755, Intel Xeon, Intel Xeon 6975P-C).", "r²SCAN relaxation in our DFT code, 40 runs (208 to 209 atoms): 10 to 25 s each on one H100.", "relaxations with a learned potential, and not DFT, 14 runs (208 to 209 atoms): 5 to 12 s each on one shared H100.", "r²SCAN single point with a search for lower states in our DFT code, 7 runs (208 to 209 atoms): 11 to 20 s each on one H100.", "HSE06 relaxation in our DFT code, 8 runs (208 to 209 atoms): 219 to 1,357 s each on 16 vCPUs (AMD EPYC, AMD EPYC 9755, AMD EPYC 9R45, Intel Xeon, Intel Xeon 6975P-C).", "HSE06 single point with a search for lower states in our DFT code, 5 runs (208 to 209 atoms): 30 to 34 s each on one H100.", "HSE06 relaxation in our DFT code, 12 runs (208 to 209 atoms): 14 to 51 s each on one H100.", "HISS single point with a search for lower states in our DFT code, 4 runs (208 to 209 atoms): 45 to 54 s each on one H100.", "HISS single point with a search for lower states in our DFT code (208 atoms): 58 s on one H200.", "TASK single point with a search for lower states in our DFT code, 4 runs (208 to 209 atoms): 11 to 16 s each on one H100.", "TASK single point with a search for lower states in our DFT code (208 atoms): 91 s on 16 vCPUs (AMD EPYC).", "r²SCAN displacements of hydrogen in our DFT code (209 atoms): 446 s on 16 vCPUs (AMD EPYC 9755).", "HSE06 single point with a search for lower states in our DFT code, 3 runs (209 atoms): 539 to 1,024 s each on 32 vCPUs (AMD EPYC 9755, Intel Xeon)."]}